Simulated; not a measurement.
{"material": "amorphous Sc₀.₈Sm₀.₂O₀.₉₁N₀.₃₉ on 4H-SiC", "family": "amorphous insulators on GaN and silicon carbide", "design": {"channel": "4H-SiC", "host": "Sc", "guest": "Sm", "share": 0.2, "nitrogen": 0.3}, "what": "one periodic stack of amorphous Sc₀.₈Sm₀.₂O₀.₉₁N₀.₃₉ and 4H-SiC(0001), with two interfaces", "formula": "Sc36Sm9C120H24N21O48Si120", "method": "Quenched from the melt with the learned potential PET-MAD, and partly relaxed in r²SCAN (our DFT code) with the channel's inner planes held. The barriers use this stack's line-up, HSE06 edges for the channel, and dielectric-dependent PBE0 edges for the vibrating glass. The channel is two mirrored halves, whose backs are capped with hydrogen and face each other across a gap.", "check_against_measurements": {"summary": "Barriers for holes were compared with 18 photoemission values from three groups, mostly of simple oxides on GaN. A change of insulator within one group's values was 0.63 eV off, against 1.03 eV for predicting no change, but among the metal oxides alone it was hardly better than predicting no change. Barriers for electrons failed the same check (1.6 eV off, no better than no change), and oxynitrides, the interface's own dipole and the other properties are unchecked.", "properties": {"barrier for holes": {"bar": "missed, with an error in a change of 0.63 eV, where 0.5 was allowed and predicting no change gives 1.03", "least_change_taken_as_resolved": "0.65 eV"}}, "failed": {"barrier for electrons": "an error in a change of 1.63 eV, against a bar of 0.50 and 1.60 for predicting no change"}}, "known_limit": "Against 12 measured cases on GaN and SiC, ten of this method's conduction edges were within about 0.8 eV, as often high as low. MgO's was about 3 eV too low, and that of an oxide of Al and Ti 1.5 eV too high. So a change in the barrier for electrons between insulators was no better than predicting none. Where our DFT code holds a lanthanide's 4f shell in the core, it uses pslibrary's PAW files with an added f projector. That projector was set by agreement with VASP, so a repeat in VASP isn't wholly independent.", "caveats": ["The learned potential treated Sm as Y. DFT has Sm with its 4f shell in the core, so the edges leave out any 4f levels.", "By our own rule, a cell is partly crystallised if its cations' strongest Bragg peak is over half a perfect crystal's. Glassy ones have 0.15 to 0.4 of it, and some lie between.", "The hybrid's gaps of these glasses can miss those of real films by about 2 eV either way. Silica's is 9.9 eV against a measured 8.9 (Afanas'ev and Stesmans, 2000), and MgO's barriers on GaN are 2.3 eV for holes and 0.1 for electrons, against a measured 1.2 and 2.8 (Supardan and colleagues, 2019)."], "quench_ps": 13.8, "partly_crystallised": false, "strongest_bragg_peak_of_the_cations": 0.246, "barriers_ev": {"electrons": -0.08, "holes": 0.753}, "r2scan_gap_at_one_k_point_ev": 1.266, "largest_force_left_ev_angstrom": 0.03, "structure_from_learned_potential": {"lattice_angstrom": [[9.228, 5.328, 0.0], [-9.228, 5.328, 0.0], [0.0, 0.0, 46.356]], "sites_fractional": [["Si", 0.0022, 0.5037, 0.5925], ["Si", 0.1659, 0.8353, 0.5913], ["Si", 0.997, 0.0016, 0.5898], ["Si", 0.1672, 0.3385, 0.5902], ["Si", 0.3347, 0.6722, 0.592], ["Si", 0.3299, 0.1663, 0.5937], ["Si", 0.4971, 0.4994, 0.591], ["Si", 0.6668, 0.8378, 0.5912], ["Si", 0.5, 0.0022, 0.5917], ["Si", 0.6656, 0.3341, 0.5911], ["Si", 0.8317, 0.6692, 0.5908], ["Si", 0.8352, 0.1693, 0.5915], ["C", 0.1673, 0.6694, 0.578], ["C", 0.3328, 0.0022, 0.5786], ["C", 0.1662, 0.1691, 0.5781], ["C", 0.3339, 0.5047, 0.5777], ["C", 0.5001, 0.8363, 0.5778], ["C", 0.4964, 0.3324, 0.5781], ["C", 0.6647, 0.6682, 0.578], ["C", 0.8321, 0.0023, 0.577], ["C", 0.6672, 0.1673, 0.578], ["C", 0.8346, 0.5032, 0.578], ["C", 0.9993, 0.8349, 0.5776], ["C", 0.9997, 0.3366, 0.5778], ["Si", 0.1668, 0.667, 0.5372], ["Si", 0.3334, 0.0007, 0.5374], ["Si", 0.1671, 0.1672, 0.5371], ["Si", 0.3335, 0.5011, 0.5369], ["Si", 0.4998, 0.8338, 0.537], ["Si", 0.4988, 0.3327, 0.5373], ["Si", 0.6662, 0.6666, 0.537], ["Si", 0.8328, 0.0005, 0.5366], ["Si", 0.6667, 0.1664, 0.5371], ["Si", 0.8338, 0.5006, 0.5372], ["Si", 0.9999, 0.8332, 0.5367], ["Si", 0.9996, 0.3339, 0.537], ["C", 0.1667, 0.5, 0.5234], ["C", 0.3333, 0.8333, 0.5234], ["C", 0.1667, 1.0, 0.5234], ["C", 0.3333, 0.3333, 0.5234], ["C", 0.5, 0.6667, 0.5234], ["C", 0.5, 0.1667, 0.5234], ["C", 0.6667, 0.5, 0.5234], ["C", 0.8333, 0.8333, 0.5234], ["C", 0.6667, 1.0, 0.5234], ["C", 0.8333, 0.3333, 0.5234], ["C", 0.0, 0.6667, 0.5234], ["C", 0.0, 0.1667, 0.5234], ["Si", 0.1667, 0.5, 0.4825], ["Si", 0.3333, 0.8333, 0.4825], ["Si", 0.1667, 1.0, 0.4825], ["Si", 0.3333, 0.3333, 0.4825], ["Si", 0.5, 0.6667, 0.4825], ["Si", 0.5, 0.1667, 0.4825], ["Si", 0.6667, 0.5, 0.4825], ["Si", 0.8333, 0.8333, 0.4825], ["Si", 0.6667, 1.0, 0.4825], ["Si", 0.8333, 0.3333, 0.4825], ["Si", 0.0, 0.6667, 0.4825], ["Si", 0.0, 0.1667, 0.4825], ["C", 0.1667, 0.6667, 0.4689], ["C", 0.3333, 0.0, 0.4689], ["C", 0.1667, 0.1667, 0.4689], ["C", 0.3333, 0.5, 0.4689], ["C", 0.5, 0.8333, 0.4689], ["C", 0.5, 0.3333, 0.4689], ["C", 0.6667, 0.6667, 0.4689], ["C", 0.8333, 0.0, 0.4689], ["C", 0.6667, 0.1667, 0.4689], ["C", 0.8333, 0.5, 0.4689], ["C", 0.0, 0.8333, 0.4689], ["C", 0.0, 0.3333, 0.4689], ["Si", 0.1667, 0.6667, 0.4282], ["Si", 0.3333, 0.0, 0.4282], ["Si", 0.1667, 0.1667, 0.4282], ["Si", 0.3333, 0.5, 0.4282], ["Si", 0.5, 0.8333, 0.4282], ["Si", 0.5, 0.3333, 0.4282], ["Si", 0.6667, 0.6667, 0.4282], ["Si", 0.8333, 0.0, 0.4282], ["Si", 0.6667, 0.1667, 0.4282], ["Si", 0.8333, 0.5, 0.4282], ["Si", 0.0, 0.8333, 0.4282], ["Si", 0.0, 0.3333, 0.4282], ["C", 1.0, 0.5, 0.4148], ["C", 0.1667, 0.8333, 0.4148], ["C", 0.0, 0.0, 0.4148], ["C", 0.1667, 0.3333, 0.4148], ["C", 0.3333, 0.6667, 0.4148], ["C", 0.3333, 0.1667, 0.4148], ["C", 0.5, 0.5, 0.4148], ["C", 0.6667, 0.8333, 0.4148], ["C", 0.5, 1.0, 0.4148], ["C", 0.6667, 0.3333, 0.4148], ["C", 0.8333, 0.6667, 0.4148], ["C", 0.8333, 0.1667, 0.4148], ["Si", 1.0, 0.5, 0.3739], ["Si", 0.1667, 0.8333, 0.3739], ["Si", 0.0, 0.0, 0.3739], ["Si", 0.1667, 0.3333, 0.3739], ["Si", 0.3333, 0.6667, 0.3739], ["Si", 0.3333, 0.1667, 0.3739], ["Si", 0.5, 0.5, 0.3739], ["Si", 0.6667, 0.8333, 0.3739], ["Si", 0.5, 1.0, 0.3739], ["Si", 0.6667, 0.3333, 0.3739], ["Si", 0.8333, 0.6667, 0.3739], ["Si", 0.8333, 0.1667, 0.3739], ["C", 0.1667, 0.6667, 0.3603], ["C", 0.3333, 0.0, 0.3603], ["C", 0.1667, 0.1667, 0.3603], ["C", 0.3333, 0.5, 0.3603], ["C", 0.5, 0.8333, 0.3603], ["C", 0.5, 0.3333, 0.3603], ["C", 0.6667, 0.6667, 0.3603], ["C", 0.8333, 0.0, 0.3603], ["C", 0.6667, 0.1667, 0.3603], ["C", 0.8333, 0.5, 0.3603], ["C", 0.0, 0.8333, 0.3603], ["C", 0.0, 0.3333, 0.3603], ["H", 0.1667, 0.6667, 0.3372], ["H", 0.3333, 0.0, 0.3372], ["H", 0.1667, 0.1667, 0.3372], ["H", 0.3333, 0.5, 0.3372], ["H", 0.5, 0.8333, 0.3372], ["H", 0.5, 0.3333, 0.3372], ["H", 0.6667, 0.6667, 0.3372], ["H", 0.8333, 0.0, 0.3372], ["H", 0.6667, 0.1667, 0.3372], ["H", 0.8333, 0.5, 0.3372], ["H", 0.0, 0.8333, 0.3372], ["H", 0.0, 0.3333, 0.3372], ["Si", 0.0009, 0.4994, 0.9957], ["Si", 0.1648, 0.8377, 0.9986], ["Si", 0.9984, 0.9973, 0.0013], ["Si", 0.1687, 0.3357, 0.9994], ["Si", 0.3312, 0.6748, 0.9995], ["Si", 0.335, 0.1682, 0.0035], ["Si", 0.4983, 0.5058, 0.999], ["Si", 0.665, 0.8345, 0.9981], ["Si", 0.504, 0.0072, 0.9992], ["Si", 0.6683, 0.341, 0.0007], ["Si", 0.8328, 0.6675, 0.9998], ["Si", 0.8361, 0.1671, 0.9992], ["C", 0.1634, 0.6686, 0.0128], ["C", 0.3357, 0.0015, 0.014], ["C", 0.166, 0.1672, 0.0139], ["C", 0.3327, 0.505, 0.0129], ["C", 0.5019, 0.8389, 0.0131], ["C", 0.4999, 0.3389, 0.0138], ["C", 0.6659, 0.6692, 0.0131], ["C", 0.8319, 0.9997, 0.0133], ["C", 0.6704, 0.1723, 0.0129], ["C", 0.8362, 0.5027, 0.0133], ["C", 0.9981, 0.8332, 0.0143], ["C", 0.0011, 0.334, 0.0125], ["Si", 0.1653, 0.6664, 0.0534], ["Si", 0.3337, 0.9996, 0.0545], ["Si", 0.1666, 0.1668, 0.0547], ["Si", 0.3331, 0.5013, 0.0538], ["Si", 0.5004, 0.8343, 0.0538], ["Si", 0.5001, 0.3346, 0.0546], ["Si", 0.6665, 0.6674, 0.0538], ["Si", 0.8325, 0.9995, 0.0541], ["Si", 0.6677, 0.1676, 0.0539], ["Si", 0.8348, 0.5008, 0.0538], ["Si", 0.9994, 0.8326, 0.0544], ["Si", 0.0002, 0.3341, 0.0535], ["C", 0.1667, 0.5, 0.0678], ["C", 0.3333, 0.8333, 0.0678], ["C", 0.1667, 1.0, 0.0678], ["C", 0.3333, 0.3333, 0.0678], ["C", 0.5, 0.6667, 0.0678], ["C", 0.5, 0.1667, 0.0678], ["C", 0.6667, 0.5, 0.0678], ["C", 0.8333, 0.8333, 0.0678], ["C", 0.6667, 1.0, 0.0678], ["C", 0.8333, 0.3333, 0.0678], ["C", 0.0, 0.6667, 0.0678], ["C", 0.0, 0.1667, 0.0678], ["Si", 0.1667, 0.5, 0.1086], ["Si", 0.3333, 0.8333, 0.1086], ["Si", 0.1667, 1.0, 0.1086], ["Si", 0.3333, 0.3333, 0.1086], ["Si", 0.5, 0.6667, 0.1086], ["Si", 0.5, 0.1667, 0.1086], ["Si", 0.6667, 0.5, 0.1086], ["Si", 0.8333, 0.8333, 0.1086], ["Si", 0.6667, 1.0, 0.1086], ["Si", 0.8333, 0.3333, 0.1086], ["Si", 0.0, 0.6667, 0.1086], ["Si", 0.0, 0.1667, 0.1086], ["C", 0.1667, 0.6667, 0.1222], ["C", 0.3333, 0.0, 0.1222], ["C", 0.1667, 0.1667, 0.1222], ["C", 0.3333, 0.5, 0.1222], ["C", 0.5, 0.8333, 0.1222], ["C", 0.5, 0.3333, 0.1222], ["C", 0.6667, 0.6667, 0.1222], ["C", 0.8333, 0.0, 0.1222], ["C", 0.6667, 0.1667, 0.1222], ["C", 0.8333, 0.5, 0.1222], ["C", 0.0, 0.8333, 0.1222], ["C", 0.0, 0.3333, 0.1222], ["Si", 0.1667, 0.6667, 0.163], ["Si", 0.3333, 0.0, 0.163], ["Si", 0.1667, 0.1667, 0.163], ["Si", 0.3333, 0.5, 0.163], ["Si", 0.5, 0.8333, 0.163], ["Si", 0.5, 0.3333, 0.163], ["Si", 0.6667, 0.6667, 0.163], ["Si", 0.8333, 0.0, 0.163], ["Si", 0.6667, 0.1667, 0.163], ["Si", 0.8333, 0.5, 0.163], ["Si", 0.0, 0.8333, 0.163], ["Si", 0.0, 0.3333, 0.163], ["C", 1.0, 0.5, 0.1764], ["C", 0.1667, 0.8333, 0.1764], ["C", 0.0, 0.0, 0.1764], ["C", 0.1667, 0.3333, 0.1764], ["C", 0.3333, 0.6667, 0.1764], ["C", 0.3333, 0.1667, 0.1764], ["C", 0.5, 0.5, 0.1764], ["C", 0.6667, 0.8333, 0.1764], ["C", 0.5, 1.0, 0.1764], ["C", 0.6667, 0.3333, 0.1764], ["C", 0.8333, 0.6667, 0.1764], ["C", 0.8333, 0.1667, 0.1764], ["Si", 1.0, 0.5, 0.2173], ["Si", 0.1667, 0.8333, 0.2173], ["Si", 0.0, 0.0, 0.2173], ["Si", 0.1667, 0.3333, 0.2173], ["Si", 0.3333, 0.6667, 0.2173], ["Si", 0.3333, 0.1667, 0.2173], ["Si", 0.5, 0.5, 0.2173], ["Si", 0.6667, 0.8333, 0.2173], ["Si", 0.5, 1.0, 0.2173], ["Si", 0.6667, 0.3333, 0.2173], ["Si", 0.8333, 0.6667, 0.2173], ["Si", 0.8333, 0.1667, 0.2173], ["C", 0.1667, 0.6667, 0.2309], ["C", 0.3333, 0.0, 0.2309], ["C", 0.1667, 0.1667, 0.2309], ["C", 0.3333, 0.5, 0.2309], ["C", 0.5, 0.8333, 0.2309], ["C", 0.5, 0.3333, 0.2309], ["C", 0.6667, 0.6667, 0.2309], ["C", 0.8333, 0.0, 0.2309], ["C", 0.6667, 0.1667, 0.2309], ["C", 0.8333, 0.5, 0.2309], ["C", 0.0, 0.8333, 0.2309], ["C", 0.0, 0.3333, 0.2309], ["H", 0.1667, 0.6667, 0.254], ["H", 0.3333, 0.0, 0.254], ["H", 0.1667, 0.1667, 0.254], ["H", 0.3333, 0.5, 0.254], ["H", 0.5, 0.8333, 0.254], ["H", 0.5, 0.3333, 0.254], ["H", 0.6667, 0.6667, 0.254], ["H", 0.8333, 0.0, 0.254], ["H", 0.6667, 0.1667, 0.254], ["H", 0.8333, 0.5, 0.254], ["H", 0.0, 0.8333, 0.254], ["H", 0.0, 0.3333, 0.254], ["N", 0.9998, 0.4901, 0.959], ["Sc", 0.5988, 0.469, 0.8345], ["Sc", 0.0565, 0.2323, 0.7258], ["O", 0.1759, 0.3235, 0.9646], ["Sc", 0.7774, 0.0246, 0.774], ["O", 0.3476, 0.7937, 0.6819], ["Sc", 0.0093, 0.6717, 0.9391], ["N", 0.5655, 0.6299, 0.745], ["O", 0.986, 0.994, 0.6251], ["O", 0.4683, 0.3511, 0.7972], ["N", 0.0028, 0.1809, 0.7714], ["O", 0.8228, 0.668, 0.6269], ["O", 0.8371, 0.6072, 0.9096], ["Sc", 0.5157, 0.8573, 0.6552], ["Sc", 0.0641, 0.0127, 0.7694], ["O", 0.5803, 0.6096, 0.9096], ["N", 0.3176, 0.1588, 0.6316], ["N", 0.1625, 0.856, 0.9628], ["Sc", 0.6599, 0.5118, 0.9376], ["N", 0.923, 0.3309, 0.7291], ["O", 0.0075, 0.5172, 0.7994], ["Sc", 0.9581, 0.5209, 0.7118], ["N", 0.5351, 0.6758, 0.6843], ["Sc", 0.3328, 0.9043, 0.9369], ["O", 0.5398, 0.3254, 0.74], ["N", 0.0105, 0.5097, 0.6299], ["O", 0.7472, 0.5548, 0.7945], ["O", 0.8012, 0.9129, 0.8977], ["Sm", 0.5141, 0.1778, 0.6559], ["Sc", 0.9654, 0.8352, 0.7156], ["O", 0.4587, 0.3343, 0.6824], ["O", 0.8229, 0.5984, 0.853], ["Sc", 0.4171, 0.5327, 0.8784], ["O", 0.6639, 0.8277, 0.7931], ["O", 0.2842, 0.5131, 0.9125], ["O", 0.1307, 0.524, 0.6863], ["O", 0.1602, 0.8354, 0.6271], ["Sc", 0.6354, 0.3485, 0.7792], ["O", 0.8499, 0.8453, 0.6806], ["Sc", 0.9363, 0.3374, 0.7754], ["O", 0.0897, 0.774, 0.6877], ["N", 0.8635, 0.9076, 0.7445], ["Sc", 0.5701, 0.8066, 0.8339], ["O", 0.3404, 0.5653, 0.7859], ["O", 0.666, 0.8369, 0.9625], ["O", 0.3471, 0.0858, 0.9153], ["O", 0.6191, 0.9533, 0.7426], ["O", 0.8542, 0.6276, 0.7307], ["O", 0.6578, 0.3514, 0.9657], ["Sc", 0.687, 0.8543, 0.7119], ["Sm", 0.017, 0.3297, 0.6571], ["Sc", 0.4622, 0.6829, 0.9349], ["Sc", 0.4545, 0.2072, 0.8786], ["Sc", 0.2806, 0.8806, 0.7144], ["N", 0.6036, 0.654, 0.8509], ["Sc", 0.3054, 0.8056, 0.8776], ["O", 0.444, 0.082, 0.7025], ["Sm", 0.8989, 0.1317, 0.878], ["N", 0.6693, 0.8444, 0.6285], ["Sm", 0.6748, 0.1567, 0.7196], ["O", 0.7787, 0.4244, 0.687], ["O", 0.8318, 0.1532, 0.9634], ["O", 0.4987, 0.0009, 0.6276], ["Sc", 0.9469, 0.6597, 0.8174], ["O", 0.8296, 0.6605, 0.9645], ["O", 0.1755, 0.3519, 0.6256], ["N", 0.7148, 0.2018, 0.7835], ["Sc", 0.3141, 0.3264, 0.6524], ["Sc", 0.8373, 0.0045, 0.6538], ["O", 0.3589, 0.6676, 0.8562], ["Sc", 0.2544, 0.9172, 0.8184], ["Sc", 0.4608, 0.7723, 0.7688], ["Sc", 0.1762, 0.6868, 0.6529], ["O", 0.2771, 0.354, 0.7312], ["O", 0.3393, 0.6977, 0.9648], ["Sc", 0.3382, 0.617, 0.7051], ["O", 0.5017, 0.5143, 0.9638], ["N", 0.4001, 0.8491, 0.8042], ["Sc", 0.7936, 0.4262, 0.8809], ["O", 0.4534, 0.8426, 0.91], ["N", 0.6389, 0.2985, 0.8481], ["Sm", 0.2026, 0.1423, 0.9412], ["N", 0.1759, 0.9996, 0.731], ["O", 0.3075, 0.7299, 0.7365], ["N", 0.8691, 0.2962, 0.9003], ["N", 0.1085, 0.1918, 0.6791], ["Sc", 0.8561, 0.9958, 0.9388], ["O", 0.0001, 0.9984, 0.966], ["O", 0.5111, 0.0266, 0.964], ["Sc", 0.826, 0.497, 0.6451], ["Sc", 0.0801, 0.3775, 0.9305], ["Sm", 0.6931, 0.2147, 0.9367], ["Sc", 0.4052, 0.4476, 0.7667], ["Sc", 0.7496, 0.7192, 0.77], ["O", 0.1672, 0.757, 0.9082], ["Sc", 0.7579, 0.7147, 0.8829], ["O", 0.391, 0.0177, 0.8531], ["O", 0.4893, 0.498, 0.6268], ["O", 0.7058, 0.0202, 0.8433], ["Sm", 0.2258, 0.6127, 0.8179], ["Sm", 0.6258, 0.5138, 0.7106], ["O", 0.3385, 0.6901, 0.6276], ["Sc", 0.6016, 0.116, 0.8278], ["O", 0.8516, 0.1682, 0.627], ["O", 0.1458, 0.7404, 0.8416], ["N", 0.667, 0.3329, 0.6272], ["N", 0.041, 0.164, 0.9158], ["Sc", 0.649, 0.6704, 0.6483], ["N", 0.6965, 0.0206, 0.6835], ["O", 0.6181, 0.3368, 0.9081], ["Sc", 0.3426, 0.2012, 0.7171], ["N", 0.0507, 0.8676, 0.7989], ["O", 0.4067, 0.3531, 0.8632], ["Sm", 0.1171, 0.977, 0.6565]]}, "structure_after_r2scan": {"lattice_angstrom": [[9.228, 5.328, 0.0], [-9.228, 5.328, 0.0], [0.0, 0.0, 46.356]], "sites_fractional": [["Si", 0.0024, 0.4998, 0.5923], ["Si", 0.1663, 0.8321, 0.5911], ["Si", 0.9974, 0.9989, 0.5897], ["Si", 0.1651, 0.3343, 0.5909], ["Si", 0.3347, 0.669, 0.5916], ["Si", 0.3297, 0.1632, 0.5935], ["Si", 0.4953, 0.4953, 0.5909], ["Si", 0.6661, 0.8339, 0.5909], ["Si", 0.4997, 0.9988, 0.5911], ["Si", 0.666, 0.333, 0.5911], ["Si", 0.8321, 0.6671, 0.5906], ["Si", 0.8336, 0.165, 0.5911], ["C", 0.1674, 0.6666, 0.5779], ["C", 0.3326, 0.9993, 0.5784], ["C", 0.1659, 0.1667, 0.5782], ["C", 0.3322, 0.5009, 0.5779], ["C", 0.5, 0.8334, 0.5775], ["C", 0.4965, 0.33, 0.5781], ["C", 0.664, 0.6645, 0.578], ["C", 0.832, 0.999, 0.5769], ["C", 0.6666, 0.1654, 0.5779], ["C", 0.8351, 0.5014, 0.5779], ["C", 0.9998, 0.8326, 0.5776], ["C", 0.9988, 0.3328, 0.5778], ["Si", 0.1667, 0.6665, 0.5371], ["Si", 0.3333, 0.0002, 0.5373], ["Si", 0.167, 0.1669, 0.5372], ["Si", 0.333, 0.5003, 0.537], ["Si", 0.4999, 0.8333, 0.5368], ["Si", 0.4988, 0.3322, 0.5373], ["Si", 0.6659, 0.666, 0.537], ["Si", 0.8328, 0.9999, 0.5366], ["Si", 0.6667, 0.1663, 0.5371], ["Si", 0.834, 0.5004, 0.5371], ["Si", 1.0, 0.8328, 0.5368], ["Si", 0.9996, 0.3333, 0.537], ["C", 0.1667, 0.5, 0.5234], ["C", 0.3333, 0.8333, 0.5234], ["C", 0.1667, 1.0, 0.5234], ["C", 0.3333, 0.3333, 0.5234], ["C", 0.5, 0.6667, 0.5234], ["C", 0.5, 0.1667, 0.5234], ["C", 0.6667, 0.5, 0.5234], ["C", 0.8333, 0.8333, 0.5234], ["C", 0.6667, 1.0, 0.5234], ["C", 0.8333, 0.3333, 0.5234], ["C", 0.0, 0.6667, 0.5234], ["C", 0.0, 0.1667, 0.5234], ["Si", 0.1667, 0.5, 0.4825], ["Si", 0.3333, 0.8333, 0.4825], ["Si", 0.1667, 1.0, 0.4825], ["Si", 0.3333, 0.3333, 0.4825], ["Si", 0.5, 0.6667, 0.4825], ["Si", 0.5, 0.1667, 0.4825], ["Si", 0.6667, 0.5, 0.4825], ["Si", 0.8333, 0.8333, 0.4825], ["Si", 0.6667, 1.0, 0.4825], ["Si", 0.8333, 0.3333, 0.4825], ["Si", 0.0, 0.6667, 0.4825], ["Si", 0.0, 0.1667, 0.4825], ["C", 0.1667, 0.6667, 0.4689], ["C", 0.3333, 0.0, 0.4689], ["C", 0.1667, 0.1667, 0.4689], ["C", 0.3333, 0.5, 0.4689], ["C", 0.5, 0.8333, 0.4689], ["C", 0.5, 0.3333, 0.4689], ["C", 0.6667, 0.6667, 0.4689], ["C", 0.8333, 0.0, 0.4689], ["C", 0.6667, 0.1667, 0.4689], ["C", 0.8333, 0.5, 0.4689], ["C", 0.0, 0.8333, 0.4689], ["C", 0.0, 0.3333, 0.4689], ["Si", 0.1667, 0.6667, 0.4282], ["Si", 0.3333, 0.0, 0.4282], ["Si", 0.1667, 0.1667, 0.4282], ["Si", 0.3333, 0.5, 0.4282], ["Si", 0.5, 0.8333, 0.4282], ["Si", 0.5, 0.3333, 0.4282], ["Si", 0.6667, 0.6667, 0.4282], ["Si", 0.8333, 0.0, 0.4282], ["Si", 0.6667, 0.1667, 0.4282], ["Si", 0.8333, 0.5, 0.4282], ["Si", 0.0, 0.8333, 0.4282], ["Si", 0.0, 0.3333, 0.4282], ["C", 1.0, 0.5, 0.4148], ["C", 0.1667, 0.8333, 0.4148], ["C", 0.0, 0.0, 0.4148], ["C", 0.1667, 0.3333, 0.4148], ["C", 0.3333, 0.6667, 0.4148], ["C", 0.3333, 0.1667, 0.4148], ["C", 0.5, 0.5, 0.4148], ["C", 0.6667, 0.8333, 0.4148], ["C", 0.5, 1.0, 0.4148], ["C", 0.6667, 0.3333, 0.4148], ["C", 0.8333, 0.6667, 0.4148], ["C", 0.8333, 0.1667, 0.4148], ["Si", 1.0, 0.5, 0.3739], ["Si", 0.1667, 0.8333, 0.3739], ["Si", 0.0, 0.0, 0.3739], ["Si", 0.1667, 0.3333, 0.3739], ["Si", 0.3333, 0.6667, 0.3739], ["Si", 0.3333, 0.1667, 0.3739], ["Si", 0.5, 0.5, 0.3739], ["Si", 0.6667, 0.8333, 0.3739], ["Si", 0.5, 1.0, 0.3739], ["Si", 0.6667, 0.3333, 0.3739], ["Si", 0.8333, 0.6667, 0.3739], ["Si", 0.8333, 0.1667, 0.3739], ["C", 0.1667, 0.6667, 0.3603], ["C", 0.3333, 0.0, 0.3603], ["C", 0.1667, 0.1667, 0.3603], ["C", 0.3333, 0.5, 0.3603], ["C", 0.5, 0.8333, 0.3603], ["C", 0.5, 0.3333, 0.3603], ["C", 0.6667, 0.6667, 0.3603], ["C", 0.8333, 0.0, 0.3603], ["C", 0.6667, 0.1667, 0.3603], ["C", 0.8333, 0.5, 0.3603], ["C", 0.0, 0.8333, 0.3603], ["C", 0.0, 0.3333, 0.3603], ["H", 0.1667, 0.6667, 0.3372], ["H", 0.3333, 0.0, 0.3372], ["H", 0.1667, 0.1667, 0.3372], ["H", 0.3333, 0.5, 0.3372], ["H", 0.5, 0.8333, 0.3372], ["H", 0.5, 0.3333, 0.3372], ["H", 0.6667, 0.6667, 0.3372], ["H", 0.8333, 0.0, 0.3372], ["H", 0.6667, 0.1667, 0.3372], ["H", 0.8333, 0.5, 0.3372], ["H", 0.0, 0.8333, 0.3372], ["H", 0.0, 0.3333, 0.3372], ["Si", 0.0031, 0.4982, 0.9958], ["Si", 0.1628, 0.8351, 0.9987], ["Si", 0.9959, 0.9936, 0.0013], ["Si", 0.1688, 0.3345, 0.9993], ["Si", 0.3319, 0.6732, 0.9996], ["Si", 0.3354, 0.1659, 0.0087], ["Si", 0.4989, 0.5042, 0.999], ["Si", 0.6655, 0.8322, 0.9984], ["Si", 0.5037, 0.0025, 0.0007], ["Si", 0.6692, 0.3359, 0.0001], ["Si", 0.8325, 0.6643, 0.9998], ["Si", 0.8351, 0.1651, 0.9985], ["C", 0.1645, 0.6679, 0.0128], ["C", 0.3345, 0.9988, 0.0143], ["C", 0.1661, 0.1649, 0.0136], ["C", 0.3329, 0.5031, 0.0126], ["C", 0.502, 0.8353, 0.0136], ["C", 0.501, 0.3367, 0.0134], ["C", 0.6663, 0.6668, 0.0131], ["C", 0.8318, 0.9988, 0.0132], ["C", 0.6702, 0.1694, 0.0131], ["C", 0.8357, 0.4994, 0.013], ["C", 0.9972, 0.831, 0.0143], ["C", 0.001, 0.3316, 0.0122], ["Si", 0.1652, 0.6662, 0.0534], ["Si", 0.3332, 0.9985, 0.0553], ["Si", 0.1658, 0.1662, 0.0552], ["Si", 0.3331, 0.5015, 0.0537], ["Si", 0.5008, 0.8335, 0.054], ["Si", 0.501, 0.3349, 0.0551], ["Si", 0.6665, 0.6672, 0.0538], ["Si", 0.8321, 0.9991, 0.0539], ["Si", 0.6686, 0.1675, 0.054], ["Si", 0.8349, 0.4999, 0.0536], ["Si", 0.9987, 0.8316, 0.0543], ["Si", 0.0, 0.3338, 0.0533], ["C", 0.1667, 0.5, 0.0678], ["C", 0.3333, 0.8333, 0.0678], ["C", 0.1667, 1.0, 0.0678], ["C", 0.3333, 0.3333, 0.0678], ["C", 0.5, 0.6667, 0.0678], ["C", 0.5, 0.1667, 0.0678], ["C", 0.6667, 0.5, 0.0678], ["C", 0.8333, 0.8333, 0.0678], ["C", 0.6667, 1.0, 0.0678], ["C", 0.8333, 0.3333, 0.0678], ["C", 0.0, 0.6667, 0.0678], ["C", 0.0, 0.1667, 0.0678], ["Si", 0.1667, 0.5, 0.1086], ["Si", 0.3333, 0.8333, 0.1086], ["Si", 0.1667, 1.0, 0.1086], ["Si", 0.3333, 0.3333, 0.1086], ["Si", 0.5, 0.6667, 0.1086], ["Si", 0.5, 0.1667, 0.1086], ["Si", 0.6667, 0.5, 0.1086], ["Si", 0.8333, 0.8333, 0.1086], ["Si", 0.6667, 1.0, 0.1086], ["Si", 0.8333, 0.3333, 0.1086], ["Si", 0.0, 0.6667, 0.1086], ["Si", 0.0, 0.1667, 0.1086], ["C", 0.1667, 0.6667, 0.1222], ["C", 0.3333, 0.0, 0.1222], ["C", 0.1667, 0.1667, 0.1222], ["C", 0.3333, 0.5, 0.1222], ["C", 0.5, 0.8333, 0.1222], ["C", 0.5, 0.3333, 0.1222], ["C", 0.6667, 0.6667, 0.1222], ["C", 0.8333, 0.0, 0.1222], ["C", 0.6667, 0.1667, 0.1222], ["C", 0.8333, 0.5, 0.1222], ["C", 0.0, 0.8333, 0.1222], ["C", 0.0, 0.3333, 0.1222], ["Si", 0.1667, 0.6667, 0.163], ["Si", 0.3333, 0.0, 0.163], ["Si", 0.1667, 0.1667, 0.163], ["Si", 0.3333, 0.5, 0.163], ["Si", 0.5, 0.8333, 0.163], ["Si", 0.5, 0.3333, 0.163], ["Si", 0.6667, 0.6667, 0.163], ["Si", 0.8333, 0.0, 0.163], ["Si", 0.6667, 0.1667, 0.163], ["Si", 0.8333, 0.5, 0.163], ["Si", 0.0, 0.8333, 0.163], ["Si", 0.0, 0.3333, 0.163], ["C", 1.0, 0.5, 0.1764], ["C", 0.1667, 0.8333, 0.1764], ["C", 0.0, 0.0, 0.1764], ["C", 0.1667, 0.3333, 0.1764], ["C", 0.3333, 0.6667, 0.1764], ["C", 0.3333, 0.1667, 0.1764], ["C", 0.5, 0.5, 0.1764], ["C", 0.6667, 0.8333, 0.1764], ["C", 0.5, 1.0, 0.1764], ["C", 0.6667, 0.3333, 0.1764], ["C", 0.8333, 0.6667, 0.1764], ["C", 0.8333, 0.1667, 0.1764], ["Si", 1.0, 0.5, 0.2173], ["Si", 0.1667, 0.8333, 0.2173], ["Si", 0.0, 0.0, 0.2173], ["Si", 0.1667, 0.3333, 0.2173], ["Si", 0.3333, 0.6667, 0.2173], ["Si", 0.3333, 0.1667, 0.2173], ["Si", 0.5, 0.5, 0.2173], ["Si", 0.6667, 0.8333, 0.2173], ["Si", 0.5, 1.0, 0.2173], ["Si", 0.6667, 0.3333, 0.2173], ["Si", 0.8333, 0.6667, 0.2173], ["Si", 0.8333, 0.1667, 0.2173], ["C", 0.1667, 0.6667, 0.2309], ["C", 0.3333, 0.0, 0.2309], ["C", 0.1667, 0.1667, 0.2309], ["C", 0.3333, 0.5, 0.2309], ["C", 0.5, 0.8333, 0.2309], ["C", 0.5, 0.3333, 0.2309], ["C", 0.6667, 0.6667, 0.2309], ["C", 0.8333, 0.0, 0.2309], ["C", 0.6667, 0.1667, 0.2309], ["C", 0.8333, 0.5, 0.2309], ["C", 0.0, 0.8333, 0.2309], ["C", 0.0, 0.3333, 0.2309], ["H", 0.1667, 0.6667, 0.254], ["H", 0.3333, 0.0, 0.254], ["H", 0.1667, 0.1667, 0.254], ["H", 0.3333, 0.5, 0.254], ["H", 0.5, 0.8333, 0.254], ["H", 0.5, 0.3333, 0.254], ["H", 0.6667, 0.6667, 0.254], ["H", 0.8333, 0.0, 0.254], ["H", 0.6667, 0.1667, 0.254], ["H", 0.8333, 0.5, 0.254], ["H", 0.0, 0.8333, 0.254], ["H", 0.0, 0.3333, 0.254], ["N", 0.0105, 0.4934, 0.9592], ["Sc", 0.6055, 0.4622, 0.8348], ["Sc", 0.0512, 0.2062, 0.7267], ["O", 0.1763, 0.3168, 0.9647], ["Sc", 0.7692, 0.0067, 0.7772], ["O", 0.3497, 0.7892, 0.6817], ["Sc", 0.0116, 0.6684, 0.9395], ["N", 0.559, 0.6103, 0.7454], ["O", 0.9862, 0.9894, 0.6251], ["O", 0.4743, 0.3369, 0.7979], ["N", 0.9919, 0.1603, 0.7741], ["O", 0.8253, 0.6672, 0.6268], ["O", 0.8428, 0.6029, 0.9098], ["Sc", 0.5148, 0.851, 0.6545], ["Sc", 0.0645, 0.0003, 0.7702], ["O", 0.5862, 0.6047, 0.9101], ["N", 0.3195, 0.1558, 0.6313], ["N", 0.1633, 0.8566, 0.9628], ["Sc", 0.6657, 0.506, 0.9378], ["N", 0.9358, 0.323, 0.7293], ["O", 0.9984, 0.4957, 0.8015], ["Sc", 0.9662, 0.5156, 0.7122], ["N", 0.5362, 0.671, 0.6838], ["Sc", 0.3341, 0.8825, 0.9388], ["O", 0.5477, 0.3078, 0.74], ["N", 0.0109, 0.5036, 0.6297], ["O", 0.7505, 0.5487, 0.7954], ["O", 0.8016, 0.9063, 0.8977], ["Sm", 0.5212, 0.1731, 0.6564], ["Sc", 0.9636, 0.8197, 0.7166], ["O", 0.4501, 0.3214, 0.6834], ["O", 0.8258, 0.5901, 0.8532], ["Sc", 0.423, 0.524, 0.8797], ["O", 0.6562, 0.8027, 0.7936], ["O", 0.288, 0.503, 0.9138], ["O", 0.1373, 0.5211, 0.6859], ["O", 0.1622, 0.8287, 0.627], ["Sc", 0.6437, 0.344, 0.7793], ["O", 0.8494, 0.8342, 0.6813], ["Sc", 0.9379, 0.3227, 0.7754], ["O", 0.0848, 0.7537, 0.6888], ["N", 0.8639, 0.8946, 0.7454], ["Sc", 0.5685, 0.7942, 0.8341], ["O", 0.3308, 0.5419, 0.785], ["O", 0.6664, 0.8321, 0.9627], ["O", 0.3807, 0.0762, 0.9157], ["O", 0.618, 0.9353, 0.7438], ["O", 0.8579, 0.6129, 0.7322], ["O", 0.6555, 0.3386, 0.9648], ["Sc", 0.6909, 0.8501, 0.7113], ["Sm", 0.0005, 0.3141, 0.6602], ["Sc", 0.4676, 0.6736, 0.936], ["Sc", 0.4618, 0.1995, 0.8773], ["Sc", 0.2768, 0.8668, 0.7152], ["N", 0.6059, 0.6437, 0.8513], ["Sc", 0.315, 0.8034, 0.8787], ["O", 0.437, 0.0659, 0.7034], ["Sm", 0.9083, 0.1236, 0.8754], ["N", 0.6669, 0.8352, 0.6282], ["Sm", 0.6713, 0.1495, 0.7232], ["O", 0.7929, 0.4137, 0.6862], ["O", 0.8286, 0.1505, 0.9626], ["O", 0.4995, 0.994, 0.6269], ["Sc", 0.9509, 0.6496, 0.8179], ["O", 0.8313, 0.6558, 0.9646], ["O", 0.1688, 0.3419, 0.6264], ["N", 0.7126, 0.1885, 0.7818], ["Sc", 0.3115, 0.3202, 0.6524], ["Sc", 0.8338, 0.993, 0.6526], ["O", 0.3664, 0.6625, 0.8588], ["Sc", 0.2597, 0.9004, 0.8181], ["Sc", 0.4564, 0.7489, 0.7687], ["Sc", 0.1781, 0.6779, 0.6522], ["O", 0.2647, 0.3093, 0.7365], ["O", 0.3427, 0.6972, 0.9647], ["Sc", 0.3398, 0.6168, 0.704], ["O", 0.5032, 0.5078, 0.9637], ["N", 0.3992, 0.8253, 0.8045], ["Sc", 0.8006, 0.4212, 0.8813], ["O", 0.464, 0.838, 0.911], ["N", 0.6457, 0.2899, 0.8482], ["Sm", 0.2075, 0.1356, 0.941], ["N", 0.1703, 0.9819, 0.7313], ["O", 0.3041, 0.7167, 0.7368], ["N", 0.8727, 0.2862, 0.8993], ["N", 0.1108, 0.1841, 0.6806], ["Sc", 0.8546, 0.9929, 0.9388], ["O", 0.9978, 0.995, 0.966], ["O", 0.5028, 0.0129, 0.9659], ["Sc", 0.8334, 0.4997, 0.6454], ["Sc", 0.0787, 0.372, 0.931], ["Sm", 0.66, 0.1811, 0.9334], ["Sc", 0.4025, 0.4265, 0.7679], ["Sc", 0.7451, 0.7046, 0.7701], ["O", 0.1726, 0.7471, 0.9089], ["Sc", 0.762, 0.7085, 0.8832], ["O", 0.3999, 0.0092, 0.8518], ["O", 0.4856, 0.4912, 0.6268], ["O", 0.7115, 0.0107, 0.8393], ["Sm", 0.2217, 0.5847, 0.8203], ["Sm", 0.628, 0.5051, 0.7101], ["O", 0.3405, 0.6854, 0.6274], ["Sc", 0.6055, 0.1097, 0.8271], ["O", 0.8439, 0.1568, 0.6265], ["O", 0.1498, 0.7297, 0.8422], ["N", 0.6718, 0.3386, 0.6273], ["N", 0.0486, 0.1538, 0.9151], ["Sc", 0.6463, 0.6615, 0.6477], ["N", 0.7013, 0.0142, 0.6837], ["O", 0.6217, 0.3386, 0.9067], ["Sc", 0.3417, 0.1854, 0.718], ["N", 0.0591, 0.8589, 0.7995], ["O", 0.4116, 0.3449, 0.8633], ["Sm", 0.1166, 0.9679, 0.658]]}, "definitions": "The barrier for holes is the channel's valence edge less the insulator's, and that for electrons is the insulator's conduction edge less the channel's. By our own rule, the glass's valence edge passes over one filled level for every 20 anions, which in oxides usually puts it 0.2 to 0.7 eV under the highest, and with nitrogen can put it further. Its conduction edge passes over up to as many empty levels that are spread over fewer than ten atoms.", "run_times": ["r²SCAN and HSE06 on the channel's crystal in our DFT code (8 atoms): 8 s on 16 vCPUs (Intel Xeon).", "melt, quench and vibrations of the glass with PET-MAD, 6 runs (106 atoms): 2,243 to 2,583 s each on 4 vCPUs (AMD EPYC).", "r²SCAN relaxation of the glass in our DFT code, 6 runs (106 atoms): 162 to 880 s each on 16 vCPUs (AMD EPYC, Intel Xeon).", "levels of the glass in our DFT code, once with HSE06 and twice with dielectric-dependent PBE0, 6 runs (106 atoms): 302 to 674 s each on 16 vCPUs (AMD EPYC, Intel Xeon).", "melt and quench of the insulator on the channel with PET-MAD, 10 runs (282 atoms): 1,189 to 2,084 s each on 16 vCPUs (AMD EPYC).", "r²SCAN relaxation of the stack in our DFT code, 10 runs (378 atoms): 289 to 754 s each on 16 vCPUs (AMD EPYC, Intel Xeon)."]}